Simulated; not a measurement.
{"material": "amorphous Bi₂₂Ta₁₇Te₆₁ oxide", "family": "optical oxide films and glasses", "design": {"base": "Te", "second": "Bi", "second_percent": 22, "third": "Ta", "third_percent": 17, "fourth": null, "fourth_percent": 0}, "nominal_atomic_percent": {"Bi": 7.39, "O": 66.39, "Ta": 5.71, "Te": 20.5}, "method": "One cell of this glass, which learned potentials quenched from the melt and DFT then relaxed. One cell's values scatter about the glass's. Springs kept the hot anions from pairing. So fast a quench leaves more disorder than a real glass has, and the composition may really crystallise or unmix. VASP then calculated the cells in r²SCAN+rVV10 at one k-point, without spin. A cell counts as relaxed if no force is over 0.15 eV/Å. A learned potential proposes how the ions follow a strain or a field, and directions in which it slides are pinned. That can leave one cell's modulus a fifth too high. The moduli are Voigt's averages, an upper bound. Neighbours are counted within 1.32 times the cation's usual distance to its three nearest anions, and their means are over the cations. The mean bond length averages each kind of bond's median. The formation energy is from the elements' crystals and molecules, whose runs had their own cutoff and k-meshes, with no correction. The electrons' responses are plain r²SCAN's. ε∞ and the Born charges are from our DFT code, by perturbation theory on a 3×3×3 mesh, and the ions' part of κ from its r²SCAN+rVV10 forces at one k-point. For the charges and the ions' part, our DFT code first relaxed each cell's atoms and volume again, in r²SCAN+rVV10. ε∞, the other values and any relaxed structure shown are of the cells as VASP had relaxed them. The spectrum is VASP's, of independent electrons on a 2×2×2 mesh, with the empty bands raised by HSE06's shift. Tauc's line is fitted where α is 30,000 to 200,000 per cm, and no gap is given where it ends well below the cells' lowest transitions. The index is at 633 nm, from our DFT code's ε∞, with that spectrum's dispersion.", "check_against_measurements": {"summary": "Against measurements on dense films and bulk glasses of oxides and oxynitrides, this method's mean error, and its root-mean-square error in a change, were: density 1% low and 5% (45 cases); Young's modulus 18% low and 21% (29 cases); index 1% high and 3% (34 cases); dielectric constant κ 3% low and 37% (76 cases); Tauc gap 13% low and 23% (31 cases, and 1 with no value). Over amorphous materials of all sorts, they were 1% high and 2% for 50 bond lengths, and 1% high and 13% for 53 coordination numbers. No formation energy or thermal conductivity was compared. Those cases had ε∞, the Born charges and the forces from VASP, so the index and κ with our DFT code's haven't been compared with measurements.", "properties": {"density": {"bar": "met", "least_change_taken_as_resolved": "12%"}, "Young's modulus": {"bar": "missed, with an error in a change of 21% (23% among films), against a bar of 11% and 64% for predicting no change", "least_change_taken_as_resolved": "26%"}, "refractive index": {"bar": "missed, with an error in a change of 4.1% among films, against a bar of 3.5% and 19% for predicting no change", "least_change_taken_as_resolved": "7%"}, "dielectric constant κ": {"bar": "missed, with an error in a change of 37% (45% among films), against a bar of 15% and 90% for predicting no change", "least_change_taken_as_resolved": "57%"}, "Tauc gap": {"bar": "missed, with an error in a change of 23%, against a bar of 9% and 39% for predicting no change", "least_change_taken_as_resolved": "26%"}, "mean bond length": {"bar": "missed, with an error in a change of 2.7% among films, against a bar of 2% and 22% for predicting no change", "least_change_taken_as_resolved": "4%"}, "mean coordination number": {"bar": "missed, with an error in a change of 13% (15% among films), against a bar of 10% and 69% for predicting no change", "least_change_taken_as_resolved": "17%"}}}, "atoms_in_the_cell": {"Bi": 7, "O": 65, "Ta": 5, "Te": 21}, "density_g_per_cm3": 6.513, "youngs_modulus_gpa": null, "mean_coordination": 4.576, "mean_bond_length_angstrom": 2.051, "formation_energy_ev_per_atom": -1.496, "static_dielectric_constant": 29.684, "refractive_index": 2.238, "tauc_gap_ev": 3.584, "bulk_modulus_gpa": null, "shear_modulus_gpa": null, "electronic_dielectric_constant": 4.715, "hse06_gap_between_levels_at_gamma_ev": 3.456, "failures": [], "structure_from_the_learned_potential": {"cubic_cell_side_angstrom": 11.513, "positions_angstrom": {"Bi": [[2.294, 8.726, 10.634], [1.46, 8.451, 6.339], [0.387, 11.457, 9.296], [9.629, 8.744, 10.151], [6.271, 10.156, 1.113], [3.235, 4.168, 10.798], [3.528, 0.361, 4.536]], "O": [[3.02, 11.079, 6.498], [1.691, 2.327, 0.037], [5.241, 5.069, 11.092], [8.194, 10.628, 3.585], [0.481, 7.291, 7.917], [8.745, 6.729, 10.901], [5.527, 3.573, 1.917], [1.368, 3.941, 5.066], [4.491, 5.07, 5.916], [6.917, 0.195, 8.907], [6.623, 8.671, 4.734], [11.161, 2.521, 9.699], [5.463, 11.137, 5.406], [9.445, 9.432, 1.566], [2.464, 11.43, 10.264], [6.497, 5.566, 4.303], [4.753, 10.071, 2.629], [4.186, 2.177, 10.939], [2.235, 9.96, 3.811], [4.212, 7.069, 4.107], [11.188, 0.359, 11.342], [8.2, 4.774, 8.271], [9.749, 6.635, 2.045], [10.526, 8.331, 5.699], [10.395, 3.688, 4.419], [8.788, 0.672, 1.346], [2.656, 9.074, 8.182], [9.639, 10.788, 8.991], [3.633, 3.743, 8.418], [7.43, 9.238, 10.304], [7.48, 2.943, 4.114], [7.756, 0.812, 5.964], [6.937, 1.707, 11.383], [2.649, 2.266, 3.203], [8.945, 3.856, 10.628], [6.266, 3.004, 9.197], [10.949, 5.279, 9.564], [6.066, 0.862, 2.352], [2.633, 10.115, 0.966], [9.696, 1.276, 4.057], [7.645, 4.96, 1.231], [8.839, 2.059, 8.341], [6.616, 3.557, 6.503], [4.45, 1.065, 8.461], [9.257, 7.667, 8.321], [9.204, 5.806, 5.899], [0.469, 10.39, 7.026], [2.989, 5.354, 1.277], [0.397, 9.46, 10.05], [10.809, 4.023, 7.184], [10.233, 0.793, 6.732], [5.297, 8.17, 8.587], [0.986, 1.075, 5.038], [5.073, 8.543, 11.501], [0.695, 4.018, 2.311], [8.045, 10.046, 6.78], [1.446, 6.465, 3.389], [0.071, 1.405, 2.209], [4.957, 11.351, 11.128], [2.015, 6.348, 10.087], [3.908, 2.228, 5.929], [4.184, 8.664, 6.071], [7.12, 7.942, 1.792], [1.502, 7.845, 1.046], [2.168, 6.279, 6.009]], "Ta": [[8.5, 0.24, 7.879], [9.812, 3.639, 8.959], [0.932, 2.626, 3.527], [7.131, 10.498, 5.165], [5.748, 1.309, 9.956]], "Te": [[8.844, 2.41, 5.342], [5.746, 5.376, 1.395], [9.364, 5.341, 0.416], [3.191, 0.626, 0.331], [5.496, 7.191, 5.48], [4.224, 9.93, 7.524], [7.2, 2.167, 1.723], [8.967, 7.664, 6.472], [5.695, 3.891, 4.809], [6.216, 7.786, 10.166], [6.364, 4.543, 8.159], [11.235, 11.248, 5.538], [11.031, 5.053, 5.577], [3.139, 8.991, 2.476], [1.194, 5.974, 1.533], [2.82, 5.373, 4.528], [1.054, 5.652, 8.615], [11.324, 2.169, 0.312], [3.103, 2.111, 7.617], [9.823, 11.275, 2.568], [8.721, 8.057, 2.731]]}}, "structure_relaxed_by_dft": {"cubic_cell_side_angstrom": 11.578, "positions_angstrom": {"Bi": [[2.283, 8.769, 10.739], [1.485, 8.55, 6.46], [0.372, 11.544, 9.388], [9.709, 8.835, 10.283], [6.279, 10.159, 1.062], [3.266, 4.246, 10.941], [3.552, 0.397, 4.595]], "O": [[3.066, 11.1, 6.541], [1.702, 2.296, 0.017], [5.274, 5.202, 11.208], [8.22, 10.697, 3.611], [0.65, 7.392, 8.118], [8.93, 6.768, 10.967], [5.543, 3.59, 1.865], [1.446, 3.991, 5.077], [4.397, 5.018, 5.856], [6.954, 0.19, 8.938], [6.691, 8.723, 4.835], [11.171, 2.452, 9.755], [5.507, 11.198, 5.404], [9.425, 9.49, 1.587], [2.494, 11.442, 10.318], [6.427, 5.5, 4.223], [4.784, 10.027, 2.63], [4.195, 2.126, 10.936], [2.289, 10.053, 3.839], [4.259, 7.234, 4.103], [11.281, 0.333, 11.474], [8.256, 4.782, 8.301], [9.757, 6.694, 2.074], [10.659, 8.382, 5.857], [10.493, 3.713, 4.452], [8.804, 0.67, 1.365], [2.751, 9.17, 8.283], [9.702, 10.885, 9.082], [3.482, 3.73, 8.516], [7.479, 9.294, 10.405], [7.496, 2.881, 4.094], [7.778, 0.831, 6.017], [6.953, 1.773, 11.402], [2.681, 2.251, 3.24], [9.036, 3.935, 10.675], [6.266, 3.027, 9.182], [11.118, 5.235, 9.527], [6.049, 0.853, 2.258], [2.687, 10.125, 0.966], [9.741, 1.232, 4.112], [7.652, 5.028, 1.18], [8.862, 2.085, 8.38], [6.624, 3.63, 6.493], [4.472, 1.076, 8.481], [9.407, 7.756, 8.415], [9.304, 5.881, 5.95], [0.52, 10.533, 7.087], [2.929, 5.51, 1.258], [0.387, 9.534, 10.141], [10.814, 3.926, 7.194], [10.278, 0.78, 6.777], [5.449, 8.235, 8.603], [0.975, 1.115, 5.101], [5.108, 8.566, 11.483], [0.76, 4.022, 2.328], [8.141, 10.125, 6.825], [1.342, 6.522, 3.376], [0.064, 1.44, 2.253], [5.009, 11.392, 11.14], [2.134, 6.145, 10.082], [3.867, 2.217, 6.029], [4.25, 8.733, 6.164], [7.141, 7.956, 1.798], [1.357, 7.878, 0.983], [2.177, 6.4, 5.965]], "Ta": [[8.564, 0.254, 7.935], [9.898, 3.63, 9.008], [0.963, 2.656, 3.56], [7.193, 10.589, 5.219], [5.776, 1.316, 9.975]], "Te": [[8.842, 2.401, 5.32], [5.788, 5.421, 1.449], [9.405, 5.356, 0.449], [3.25, 0.623, 0.273], [5.486, 7.318, 5.493], [4.282, 10.03, 7.596], [7.182, 2.177, 1.69], [9.074, 7.743, 6.583], [5.649, 3.884, 4.816], [6.304, 7.821, 10.195], [6.435, 4.565, 8.17], [11.314, 11.341, 5.595], [11.068, 5.039, 5.665], [3.144, 9.045, 2.514], [1.123, 6.04, 1.538], [2.784, 5.427, 4.52], [1.131, 5.648, 8.571], [11.423, 2.139, 0.368], [3.061, 2.086, 7.708], [9.822, 11.328, 2.578], [8.73, 8.1, 2.745]]}}, "notes_on_the_results": {"why_null": "Values of youngs_modulus_gpa, bulk_modulus_gpa and shear_modulus_gpa that aren't known to be sound are left out."}, "run_times": ["r²SCAN response to a field in our DFT code, 8 runs (96 to 104 atoms): 38 to 47 s each on one H100.", "r²SCAN+rVV10 relaxation in our DFT code, 4 runs (96 to 104 atoms): 95 to 372 s each on 8 vCPUs (AMD EPYC, Intel Xeon).", "r²SCAN+rVV10 force constants in our DFT code, along moves proposed by the learned potential PET-MAD-S 1.6, 4 runs (96 to 104 atoms): 212 to 402 s each on 8 vCPUs (AMD EPYC, Intel Xeon)."]}